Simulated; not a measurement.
{"formula": "Ho4Ni11In20", "space_group": "C2/m", "property": "orbital make-up of the electronic states", "method": {"name": "r²SCAN, with Löwdin's projections of the states", "program": "our DFT code", "known_error": "In our tests on 61 crystals, our DFT code and VASP agreed within 0.05 eV on a centre and 1 point on a share nine times in ten, but another choice of orbitals often changes a share by 10 to 60% of itself, and typically moves a centre by 0.1 eV, or by 0.3 for an early metal's d and 0.7 for a metal's p."}, "notes": ["Our DFT code projects the states on free atoms' orbitals, made orthogonal by Löwdin's method, and our own script averages over energy, so counts and shares are approximate.", "A shell's centre is the mean energy of the middle 80% of its filled states, over all its element's atoms, and its marks are the means around their 10% and 90% points. Its count includes its share of the bonds, so a formally empty shell has one too.", "Energies are from the Fermi level, and states are counted down to −12 eV, or −17 for Ho 5d, In 5s and In 5p. A shell may have gaps between its marks, so its centre is a mean and needn't be a level. Weight in a distant band can pull a mark far out, and the centre too.", "Densities of states are of both spins, and are converged to about 5%, except beside narrow peaks and in dips. Those at the Fermi level are averaged over about 0.1 eV, so beside a steep edge they take in its tail.", "The rest of the states lies in shells that aren't named, such as most elements' outer s, or in no orbital, as between the atoms. Most metals' empty p shells aren't projected on, so their neighbours' counts and shares take in part of that weight.", "The d shell of Ho is wide enough to take in part of the neighbours' states, so its weight in the filled states and at the Fermi level can be too high.", "These states are calculated without spin–orbit coupling, which would split In 5p.", "The remaining notes are on the crystal's structure and ground state.", "Ho is calculated as trivalent, with its 4f electrons held in the core, so their moment and levels are left out. Its PAW file is pslibrary's, regenerated with an added f projector that was set by agreement with VASP."], "structure": {"cell": {"a": 22.45, "b": 4.295, "c": 16.506, "beta": 124.67}, "sites": [["Ho", "4i", 0.2717, 0, 0.6745], ["Ho", "4i", 0.3815, 0, 0.1689], ["Ni", "2a", 0, 0, 0], ["Ni", "4i", 0.0067, 0, 0.6949], ["Ni", "4i", 0.1529, 0, 0.3785], ["Ni", "4i", 0.2477, 0, 0.8835], ["Ni", "4i", 0.3649, 0, 0.3981], ["Ni", "4i", 0.4775, 0, 0.9001], ["In", "4i", 0.0408, 0, 0.878], ["In", "4i", 0.1022, 0, 0.491], ["In", "4i", 0.111, 0, 0.1905], ["In", "4i", 0.1283, 0, 0.6963], ["In", "4i", 0.2035, 0, 0.0022], ["In", "4i", 0.2539, 0, 0.2098], ["In", "4i", 0.2976, 0, 0.4968], ["In", "4i", 0.3855, 0, 0.9489], ["In", "4i", 0.4367, 0, 0.7102], ["In", "4i", 0.4899, 0, 0.4046]], "relaxed_in": "r²SCAN", "starting_structure": "a calculated one from the Materials Project"}, "values": {"filled_shells": {"Ho 5d": {"electrons_per_atom": 2.3, "centre_eV": -2.45, "lower_mark_eV": -6.3, "upper_mark_eV": -0.4}, "Ni 3d": {"electrons_per_atom": 8.9, "centre_eV": -1.67, "lower_mark_eV": -2.7, "upper_mark_eV": -0.8}, "In 5s": {"electrons_per_atom": 1.1, "centre_eV": -5.97, "lower_mark_eV": -9.1, "upper_mark_eV": -2.3}, "In 5p": {"electrons_per_atom": 2.2, "centre_eV": -3.41, "lower_mark_eV": -7.6, "upper_mark_eV": -0.7}}, "states_at_the_fermi_level_per_eV_per_atom": 0.38, "mean_states_per_eV_per_atom_in_ranges_from_the_fermi_level": {"−1.5 to 0 eV": 1.03, "−0.3 to 0 eV": 0.48, "0 to 0.3 eV": 0.32, "0 to 1.5 eV": 0.31}, "shares_at_the_fermi_level_percent": {"Ni 3d": 41, "In 5p": 34, "Ho 5d": 15, "In 5s": 6, "the rest": 5}, "states_at_the_fermi_level_per_eV_per_atom_of_its_element": {"Ho 5d": 0.5, "Ni 3d": 0.49, "In 5s": 0.037, "In 5p": 0.22}}, "ground_state": {"method": "r²SCAN", "program": "our DFT code", "energy_above_hull_meV_per_atom": 10, "magnetic_order_without_4f_moments": "none"}, "notes_on_the_results": {"notes": ["Within 1.5 eV of the Fermi level the density of states, per eV and atom and averaged over about 0.1 eV, is highest (2.58) at the lower end of that range. Within 1.5 eV of the Fermi level it is lowest (0.28) at +0.65 eV."]}, "run_times": {"this_property": ["Our DFT code, r²SCAN single point with density of states (35 atoms, 9×9×9 k-mesh, 16×16×16 k-mesh for the density of states): 66 min on 16 vCPUs (AMD EPYC)."]}}